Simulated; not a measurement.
{"formula": "Cs2KIn3F12", "space_group": "R-3m", "property": "orbital make-up of the electronic states", "method": {"name": "r²SCAN, with Löwdin's projections of the states", "program": "our DFT code", "known_error": "In our tests on 61 crystals, our DFT code and VASP agreed within 0.05 eV on a centre and 1 point on a share nine times in ten, but another choice of orbitals often changes a share by 10 to 60% of itself, and typically moves a centre by 0.1 eV, or by 0.3 for an early metal's d and 0.7 for a metal's p."}, "notes": ["Our DFT code projects the states on free atoms' orbitals, made orthogonal by Löwdin's method, and our own script averages over energy, so counts and shares are approximate.", "A shell's centre is the mean energy of the middle 80% of its filled states, over all its element's atoms, and its marks are the means around their 10% and 90% points. Its count includes its share of the bonds, so a formally empty shell has one too.", "What a shell has below the lowest energy that is counted, as in the 2s bands of N, O and F, is left out, so its count can be short.", "Energies are from the valence-band top, and states are counted down to −12 eV, or −17 for Cs 5p, K 3p and In 5s. A shell may have gaps between its marks, so its centre is a mean and needn't be a level. Weight in a distant band can pull a mark far out, and the centre too.", "The shares of the highest filled and the lowest empty state are means over any states that are degenerate with them. Those within 0.3 eV can differ, since a flatter band nearby can outweigh that state.", "The empty d shell of Cs isn't projected on, so the other atoms' shares take in part of that weight.", "These states are calculated without spin–orbit coupling, which would split Cs 5p and In 5p.", "The remaining notes are on the crystal's structure and ground state.", "The gap of a halide in r²SCAN is typically 25 to 35% too narrow, by our tests."], "caution": "Some of these results are doubtful; see the notes after them.", "structure": {"cell": {"a": 8.006, "c": 18.739}, "sites": [["Cs", "6c", 0, 0, 0.3819], ["K", "3a", 0, 0, 0], ["In", "9d", 0.5, 0, 0.5], ["F", "18h", 0.1283, 0.8717, 0.155], ["F", "18h", 0.1534, 0.8466, 0.7263]], "relaxed_in": "r²SCAN", "starting_structure": "a calculated one from the Alexandria database"}, "values": {"filled_shells": {"Cs 5p": {"electrons_per_atom": 5.9, "centre_eV": -4.21, "lower_mark_eV": -4.4, "upper_mark_eV": -3.6}, "K 3p": {"electrons_per_atom": 6.0, "centre_eV": -9.05, "lower_mark_eV": -9.2, "upper_mark_eV": -9.0}, "In 5s": {"electrons_per_atom": 0.4, "centre_eV": -4.06, "lower_mark_eV": -4.8, "upper_mark_eV": -1.9}, "In 5p": {"electrons_per_atom": 0.5, "centre_eV": -2.43, "lower_mark_eV": -4.1, "upper_mark_eV": -0.8}, "F 2p": {"electrons_per_atom": 5.7, "centre_eV": -1.15, "lower_mark_eV": -3.3, "upper_mark_eV": -0.1}}, "shares_within_0.3_eV_of_the_valence_band_top_percent": {"F 2p": 96, "the rest": 3}, "shares_within_0.3_eV_of_the_conduction_band_bottom_percent": {"In 5s": 40, "F 2p": 13, "In 5p": 1, "the rest": 46}, "shares_of_the_highest_filled_state_percent": {"F 2p": 95, "the rest": 5}, "shares_of_the_lowest_empty_state_percent": {"In 5s": 38, "F 2p": 11, "the rest": 51}}, "ground_state": {"method": "r²SCAN", "program": "our DFT code", "energy_above_hull_meV_per_atom": 18, "magnetic_order": "none"}, "notes_on_the_results": {"notes": ["The highest energy at which Cs 5p holds most of the states is −3.93 eV, with no empty range between that and the next filled states. The highest energy at which K 3p holds most of the states is −8.98 eV, and the next band begins 4.10 eV above that.", "The rest of the states lies in shells that aren't named, such as most elements' outer s, or in no orbital, as between the atoms. At the conduction-band bottom it is so large that the named shells are a poor description. Most metals' empty p shells aren't projected on, so their neighbours' counts and shares take in part of that weight."]}, "run_times": {"this_property": ["Our DFT code, r²SCAN single point with density of states (18 atoms, 4×4×4 k-mesh, 9×9×9 k-mesh for the density of states): 17 s on 16 vCPUs (Intel Xeon)."]}}